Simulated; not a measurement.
{"formula": "BaAgSb", "space_group": "P6_3/mmc", "property": "Mössbauer parameters", "of": {"nucleus": "121Sb"}, "method": {"name": "r²SCAN+rVV10", "program": "dft", "known_error": "In our tests its isomer shifts missed 16 measured ones by 0.5 mm/s on average, and its quadrupole couplings missed 83 measured ones of various elements, three of them Sb's, by 10% in the median."}, "notes": ["The parameters are for atoms at rest. The coupling is eQVzz, for a tabulated quadrupole moment Q of −543 mb (Stone, IAEA, INDC(NDS)-0833, 2021).", "The isomer shift is against InSb, from the density at the nucleus by a straight line that is fitted to measured shifts. In our tests that line put InSb itself at +0.47 mm/s, and not at zero. How well it ranks similar crystals hasn't been tested.", "Spin–orbit coupling is left out, which can move the gradients at and beside Sb. In our tests it moved some heavy elements' by next to nothing, and Bi's in Bi₂Se₃ by over half.", "The remaining notes are on the crystal's structure and ground state.", "With spin–orbit coupling a gap in r²SCAN+rVV10 is usually too narrow, so it needn't be nearer the real one than the gap without."], "caution": "The crystal's structure or ground state is in some doubt; see the notes after the results.", "structure": {"cell": {"a": 4.842, "c": 9.206}, "sites": [["Ba", "2a", 0, 0, 0], ["Ag", "2c", "1/3", "2/3", 0.25], ["Sb", "2d", "1/3", "2/3", 0.75]], "relaxed_in": "r²SCAN+rVV10", "starting_structure": "a calculated one from the Materials Project"}, "values": {"sites": {"Sb": {"isomer_shift_mm_per_s": 1.4, "quadrupole_coupling_mm_per_s": 6.47, "Vzz_1e21_V_per_m2": -14.8, "asymmetry": 0, "Vzz_axis": "along c"}}}, "ground_state": {"method": "r²SCAN+rVV10", "program": "dft", "energy_above_hull_meV_per_atom": 0, "magnetic_order": "none"}, "notes_on_the_results": {"notes": ["By Löwdin's projections, Sb's valence shell holds 1.56 s and 4.06 p electrons, of which the p orbital along the axis of Vzz holds 1.44 electrons, and the two across it 1.31 each on average. These counts move charge from anions to cations, so they compare only between sites with like neighbours, and to about 0.03 electron. So small an imbalance says little about the gradient. In a few test crystals an s electron was worth about −19 mm/s of shift, and a p electron +1.", "The remaining notes are on the crystal's structure and ground state.", "In r²SCAN+rVV10, a gap as narrow as this crystal's is often half the real one, or less."]}, "run_times": {"this_property": ["r²SCAN+rVV10 single point with electric field gradients (6 atoms, 256 k-points): 10 s on 4 vCPUs (Intel Xeon).", "r²SCAN+rVV10 single point (6 atoms, 256 k-points): 12 s on 4 vCPUs (Intel Xeon).", "Together these used 88 vCPU-seconds."]}}